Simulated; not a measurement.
{"formula": "Pb3SnTe4", "space_group": "P4/mmm", "property": "surface energy and band edges", "of": {"face": "(1 1 1)", "terminations": ["SnTe, with PbTe at 0.78 Å beneath it as cut", "PbTe, with PbTe at 0.79 Å and PbTe at 1.58 Å beneath it as cut"]}, "method": {"name": "r²SCAN+rVV10 on a slab, with HSE06 for the band edges that are marked so", "program": "dft", "known_error": "In our tests on ten faces, ionisation energies were on average 0.4 eV off in HSE06 and 0.8 in r²SCAN, and up to 1.1 and 1.7 too low (MgO), and seven faces' affinities 0.3 and 0.4 eV off on average, and up to 0.9 and 1.2; the surface energy is untested."}, "notes": ["The cut breaks 8.2 Pb–Te (3.22 to 3.23 Å) and 3.5 Sn–Te (3.18 to 3.23 Å) bonds per nm², for the two new faces together.", "The slab's two sides differ, so its energy and stress are their means, and any pair of numbers is in the order of the terminations.", "The slab is bare and stoichiometric. A learned potential (PET-OMat) chose its cut and starting positions, from which r²SCAN+rVV10 relaxed it, with its middle held. A reconstruction may have been missed.", "The remaining notes are on the crystal's structure and ground state.", "Without spin–orbit coupling, the gap in r²SCAN+rVV10 of a compound of Pb, Bi or Po can be far wider than the real one, as it is in PbTe and Bi₂Te₃.", "With spin–orbit coupling a gap in r²SCAN+rVV10 is usually too narrow, so it needn't be nearer the real one than the gap without."], "caution": "Some of these results are doubtful; see the notes after them.", "values": {"mean_surface_energy_J_per_m2": 0.38, "ionisation_energy_eV": [4.29, 4.22], "electron_affinity_eV": [3.78, 3.71], "ionisation_energy_hse06_eV": [4.37, 4.29], "electron_affinity_hse06_eV": [3.72, 3.64], "mean_tensile_surface_stress_averaged_over_directions_N_per_m": -0.1, "outer_atoms_move_out_from_slab_middle_A": [{"Te": -0.11, "Sn": -0.3}, {"Pb": -0.21, "Te": 0.03}]}, "structure": {"cell": {"a": 4.563, "c": 12.904}, "sites": [["Pb", "1a", 0, 0, 0], ["Pb", "2h", 0.5, 0.5, 0.2508], ["Sn", "1b", 0, 0, 0.5], ["Te", "1c", 0.5, 0.5, 0], ["Te", "1d", 0.5, 0.5, 0.5], ["Te", "2g", 0, 0, 0.2534]], "relaxed_in": "r²SCAN+rVV10", "starting_structure": "a calculated one from the Materials Project", "slab": {"atoms": 48, "thickness_A": 18.8, "surface_cell": {"a": 6.45, "b": 13.69, "gamma": 76.4}}}, "ground_state": {"method": "r²SCAN+rVV10", "program": "dft", "energy_above_hull_meV_per_atom": 5, "magnetic_order": "none"}, "notes_on_the_results": {"notes": ["The values leave out spin–orbit coupling, which takes the crystal's gap from 0.51 to 0.00 eV, and can move both band edges. If it inverts the bands, the real face may have states that cross the gap.", "Another cut of this face gives 0.37 J/m².", "Another cut of this face gives 0.38 J/m², as the mean of its two sides."]}, "run_times": {"this_property": ["The learned potential PET-OMat, first guess at the structure, which DFT may not use (8 atoms): 9 s on 4 vCPUs (Intel Xeon).", "The learned potential PET-OMat, screening and relaxations of candidate slabs, 3 runs (at most 128 atoms): from 29 s (1 face) to 3.4 min (14 faces) on 16 vCPUs, summing to 5.0 min.", "r²SCAN+rVV10 relaxation in a fixed cell, 2 runs (8 k-points, cell with vacuum): 4 s (32 atoms, 4 steps) and 5 s (48 atoms, 6 steps) on one H100 GPU.", "r²SCAN+rVV10 relaxation in a fixed cell, 5 runs (cell with vacuum): from 9 s (8 atoms, 25 k-points, 4 steps) to 66 s (16 atoms, 15 k-points, 7 steps) on 4 vCPUs, summing to 2.5 min.", "r²SCAN+rVV10 relaxation in a fixed cell, 6 runs (cell with vacuum): from 49 s (32 atoms, 8 k-points, 6 steps) to 2.7 min (96 atoms, 4 k-points, 5 steps) on 16 vCPUs (AMD EPYC), summing to 9.1 min.", "r²SCAN+rVV10 single point, 15 runs: from 6 s (8 atoms, 147 k-points) to 48 s (16 atoms, 110 k-points) on 4 vCPUs, summing to 6.0 min.", "r²SCAN+rVV10 single point, 4 runs (cell with vacuum): from 3 s (16 atoms, 49 k-points) to 5 s (48 atoms, 15 k-points) on one H100 GPU, summing to 17 s.", "r²SCAN+rVV10 single point, 9 runs (cell with vacuum): from 19 s (32 atoms, 6 k-points) to 2.6 min (96 atoms, 10 k-points) on 16 vCPUs (AMD EPYC), summing to 9.0 min.", "r²SCAN+rVV10 single point with band energies, 6 runs (cell with vacuum): from 13 s (16 atoms, 49 k-points, bands at 17 k-points) to 4.3 min (96 atoms, 10 k-points, bands at 10 k-points) on 16 vCPUs (AMD EPYC), summing to 12 min.", "r²SCAN+rVV10 single point with band energies, 2 runs (8 atoms, bands at 1 k-point): 6 s (147 k-points) and 7 s (72 k-points) on 4 vCPUs (Intel Xeon 6975P-C).", "HSE06 single point with band energies (8 atoms, 72 k-points, bands at 1 k-point): 33 s on 16 vCPUs (Intel Xeon).", "HSE06 single point, 5 runs (cell with vacuum): from 28 s (8 atoms, 16 k-points) to 43 min (32 atoms, 6 k-points) on 16 vCPUs (AMD EPYC), summing to 1.7 h.", "HSE06 single point (64 atoms, 3 k-points, cell with vacuum): 2.0 h on 32 vCPUs (Intel Xeon).", "Together these used 99 vCPU-hours and 26 s of an H100.", "These runs were for 7 cuts of its faces together."]}}